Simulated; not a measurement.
{"material": "amorphous Si₇₈B₁₄Ca₈ oxynitride with 78% N", "family": "silicate glasses and oxynitrides", "design": {"base": "Si", "second": "B", "second_percent": 14, "third": "Ca", "third_percent": 8, "fourth": null, "fourth_percent": 0, "nitrogen": 78}, "nominal_atomic_percent": {"B": 6.01, "Ca": 3.43, "N": 44.54, "O": 12.56, "Si": 33.46}, "method": "One cell of this glass, which learned potentials quenched from the melt and DFT then relaxed. One cell's values scatter about the glass's. Springs kept the hot anions from pairing. So fast a quench leaves more disorder than a real glass has, and the composition may really crystallise or unmix. VASP then calculated the cells in r²SCAN+rVV10 at one k-point, without spin. A learned potential proposes how the ions follow a strain or a field, and directions in which it slides are pinned. That can leave one cell's modulus a fifth too high. The moduli are Voigt's averages, an upper bound. Neighbours are counted within 1.32 times the cation's usual distance to its three nearest anions, and their means are over the cations. The mean bond length averages each kind of bond's median. The formation energy is from the elements' crystals and molecules, with no correction. The electrons' responses are plain r²SCAN's. The spectrum is of independent electrons on a finer mesh, with the empty bands raised by HSE06's shift. Tauc's line is fitted where α is 30,000 to 200,000 per cm, and no gap is given where it ends well below the cells' lowest transitions. The index is at 633 nm, from ε∞ in a finite field, with that spectrum's dispersion.", "check_against_measurements": {"summary": "Against measurements on dense films and bulk glasses of oxides and oxynitrides, this method's mean error, and its root-mean-square error in a change, were: density 1% low and 5% (45 cases); Young's modulus 18% low and 21% (29 cases); index 1% high and 3% (34 cases); dielectric constant κ 3% low and 37% (76 cases); Tauc gap 13% low and 23% (31 cases, and 1 with no value). Over amorphous materials of all sorts, they were 1% high and 2% for 50 bond lengths, and 1% high and 13% for 53 coordination numbers. No formation energy or thermal conductivity was compared.", "properties": {"density": {"bar": "met", "least_change_taken_as_resolved": "12%"}, "Young's modulus": {"bar": "missed, with an error in a change of 21% (23% among films), against a bar of 11% and 64% for predicting no change", "least_change_taken_as_resolved": "26%"}, "refractive index": {"bar": "missed, with an error in a change of 4.1% among films, against a bar of 3.5% and 19% for predicting no change", "least_change_taken_as_resolved": "7%"}, "dielectric constant κ": {"bar": "missed, with an error in a change of 37% (45% among films), against a bar of 15% and 90% for predicting no change", "least_change_taken_as_resolved": "45%"}, "Tauc gap": {"bar": "missed, with an error in a change of 23%, against a bar of 9% and 39% for predicting no change", "least_change_taken_as_resolved": "26%"}, "mean bond length": {"bar": "missed, with an error in a change of 2.7% among films, against a bar of 2% and 22% for predicting no change", "least_change_taken_as_resolved": "4%"}, "mean coordination number": {"bar": "missed, with an error in a change of 13% (15% among films), against a bar of 10% and 69% for predicting no change", "least_change_taken_as_resolved": "17%"}}}, "atoms_in_the_cell": {"B": 6, "Ca": 3, "N": 44, "O": 12, "Si": 33}, "density_g_per_cm3": 2.898, "youngs_modulus_gpa": 194.568, "mean_coordination": 4.024, "mean_bond_length_angstrom": 1.786, "formation_energy_ev_per_atom": -1.457, "static_dielectric_constant": 8.72, "refractive_index": 1.934, "tauc_gap_ev": 4.25, "bulk_modulus_gpa": 146.661, "shear_modulus_gpa": 76.069, "electronic_dielectric_constant": 3.642, "hse06_gap_between_levels_at_gamma_ev": 4.426, "failures": [], "structure_from_the_learned_potential": {"cubic_cell_side_angstrom": 10.33, "positions_angstrom": {"B": [[4.526, 2.432, 4.169], [0.399, 5.241, 7.091], [5.526, 8.657, 6.894], [9.01, 3.59, 7.809], [9.029, 1.016, 7.432], [7.81, 3.155, 0.914]], "Ca": [[10.115, 7.918, 8.027], [6.395, 1.852, 6.598], [9.072, 0.381, 2.625]], "N": [[2.718, 0.178, 1.326], [6.92, 6.697, 1.304], [6.666, 8.075, 6.239], [8.112, 6.601, 4.306], [6.72, 2.31, 1.395], [6.272, 5.276, 6.28], [3.338, 7.221, 4.303], [0.221, 3.74, 7.545], [8.463, 2.322, 7.486], [2.852, 4.058, 8.831], [9.082, 8.544, 1.602], [4.347, 1.975, 10.025], [1.386, 7.796, 0.929], [4.135, 8.345, 6.888], [9.588, 5.75, 1.598], [8.242, 10.087, 7.471], [6.011, 1.814, 4.078], [2.592, 5.455, 1.803], [4.906, 4.56, 0.485], [0.106, 0.975, 7.093], [2.521, 3.069, 1.357], [5.733, 6.528, 3.782], [0.834, 9.61, 9.068], [0.457, 4.036, 3.047], [1.091, 6.058, 7.975], [0.415, 4.34, 10.261], [7.514, 4.367, 3.036], [3.451, 1.345, 4.142], [4.363, 2.944, 5.731], [4.077, 7.87, 1.621], [5.607, 9.881, 7.757], [5.486, 3.82, 8.083], [3.451, 9.322, 9.621], [0.398, 7.29, 3.639], [7.763, 10.211, 4.675], [1.532, 1.83, 9.439], [5.184, 9.328, 3.591], [1.591, 2.642, 5.468], [8.458, 4.812, 8.2], [2.868, 0.637, 7.223], [4.698, 3.551, 3.095], [7.706, 4.358, 0.194], [3.551, 5.686, 6.834], [0.787, 1.265, 3.04]], "O": [[8.93, 6.86, 9.747], [2.036, 9.423, 3.701], [7.303, 8.807, 9.774], [10.135, 5.636, 5.898], [6.907, 1.072, 9.456], [1.692, 7.798, 5.947], [9.017, 2.881, 1.558], [5.515, 10.258, 0.991], [9.57, 2.656, 4.927], [3.203, 6.59, 9.625], [9.363, 8.204, 5.884], [6.299, 6.141, 9.072]], "Si": [[2.297, 0.562, 3.101], [1.801, 9.203, 10.322], [8.047, 7.807, 0.512], [1.284, 4.32, 1.513], [7.153, 6.097, 2.937], [4.729, 4.427, 6.565], [1.252, 3.48, 9.039], [7.033, 9.968, 8.695], [1.346, 0.624, 8.194], [9.195, 4.299, 2.489], [9.654, 6.863, 4.909], [3.018, 1.792, 5.773], [2.737, 1.717, 0.364], [8.019, 9.174, 5.957], [0.128, 2.482, 6.305], [4.635, 7.775, 3.316], [5.828, 1.372, 0.314], [3.867, 9.705, 7.957], [10.268, 7.368, 1.94], [3.26, 7.173, 6.021], [6.331, 3.068, 2.912], [6.235, 0.112, 4.034], [6.64, 6.618, 5.264], [4.412, 3.603, 9.407], [2.671, 5.706, 8.356], [9.214, 5.247, 10.133], [6.345, 5.463, 0.238], [6.786, 5.041, 7.941], [0.654, 2.618, 3.982], [2.856, 6.848, 0.892], [1.813, 7.975, 4.286], [3.801, 4.178, 1.8], [4.142, 9.423, 0.887]]}}, "structure_relaxed_by_dft": {"cubic_cell_side_angstrom": 10.324, "positions_angstrom": {"B": [[4.516, 2.431, 4.166], [0.397, 5.235, 7.096], [5.518, 8.65, 6.89], [9.008, 3.589, 7.791], [9.02, 1.025, 7.42], [7.805, 3.148, 0.918]], "Ca": [[10.117, 7.906, 8.014], [6.368, 1.859, 6.621], [9.088, 0.39, 2.576]], "N": [[2.727, 0.184, 1.334], [6.93, 6.687, 1.304], [6.664, 8.072, 6.24], [8.104, 6.598, 4.305], [6.719, 2.304, 1.407], [6.264, 5.279, 6.272], [3.326, 7.224, 4.308], [0.232, 3.735, 7.544], [8.441, 2.334, 7.46], [2.859, 4.052, 8.819], [9.085, 8.54, 1.59], [4.347, 1.97, 10.022], [1.391, 7.795, 0.934], [4.125, 8.337, 6.887], [9.609, 5.743, 1.594], [8.228, 10.086, 7.453], [6.009, 1.807, 4.091], [2.597, 5.456, 1.8], [4.907, 4.554, 0.485], [0.103, 0.975, 7.091], [2.519, 3.073, 1.36], [5.727, 6.542, 3.776], [0.825, 9.601, 9.063], [0.46, 4.04, 3.054], [1.093, 6.043, 7.983], [0.416, 4.33, 10.251], [7.513, 4.366, 3.038], [3.443, 1.345, 4.132], [4.352, 2.944, 5.725], [4.087, 7.869, 1.623], [5.595, 9.88, 7.751], [5.482, 3.818, 8.075], [3.445, 9.321, 9.617], [0.394, 7.287, 3.639], [7.782, 10.17, 4.63], [1.535, 1.822, 9.439], [5.147, 9.341, 3.618], [1.587, 2.636, 5.464], [8.459, 4.813, 8.182], [2.862, 0.634, 7.215], [4.699, 3.552, 3.096], [7.703, 4.348, 0.189], [3.544, 5.684, 6.83], [0.791, 1.269, 3.035]], "O": [[8.934, 6.855, 9.735], [2.02, 9.413, 3.685], [7.297, 8.799, 9.759], [10.133, 5.635, 5.901], [6.911, 1.075, 9.451], [1.68, 7.816, 5.958], [9.013, 2.875, 1.572], [5.514, 10.25, 0.998], [9.561, 2.646, 4.919], [3.202, 6.594, 9.623], [9.355, 8.188, 5.886], [6.297, 6.135, 9.06]], "Si": [[2.293, 0.56, 3.095], [1.796, 9.188, 10.31], [8.043, 7.804, 0.506], [1.275, 4.331, 1.514], [7.146, 6.098, 2.939], [4.721, 4.425, 6.56], [1.259, 3.471, 9.037], [7.029, 9.965, 8.682], [1.341, 0.622, 8.189], [9.194, 4.299, 2.495], [9.647, 6.851, 4.905], [3.015, 1.783, 5.768], [2.736, 1.717, 0.372], [8.017, 9.167, 5.943], [0.127, 2.482, 6.301], [4.621, 7.782, 3.322], [5.829, 1.37, 0.32], [3.858, 9.697, 7.952], [10.27, 7.366, 1.936], [3.246, 7.169, 6.022], [6.334, 3.064, 2.93], [6.243, 0.105, 4.032], [6.632, 6.623, 5.259], [4.41, 3.599, 9.405], [2.672, 5.701, 8.357], [9.214, 5.238, 10.122], [6.346, 5.456, 0.236], [6.783, 5.035, 7.928], [0.657, 2.62, 3.977], [2.863, 6.85, 0.898], [1.8, 7.975, 4.291], [3.799, 4.177, 1.803], [4.141, 9.419, 0.89]]}}, "run_times": ["melt and quench on the learned potential PET-MAD-S 1.6, 6 runs (98 to 100 atoms): 6,685 to 7,500 s each on 4 vCPUs (AMD EPYC).", "r²SCAN+rVV10 relaxation in VASP, 6 runs (98 to 100 atoms): 194 to 323 s each on 16 vCPUs (AMD EPYC, Intel Xeon).", "r²SCAN response to a field in VASP, 4 runs (98 to 100 atoms): 521 to 625 s each on 16 vCPUs (AMD EPYC, Intel Xeon).", "r²SCAN+rVV10 force constants in VASP, 4 runs (98 to 100 atoms): 381 to 623 s each on 16 vCPUs (AMD EPYC, Intel Xeon).", "r²SCAN+rVV10 elastic constants in VASP, 6 runs (98 to 100 atoms): 494 to 839 s each on 16 vCPUs (AMD EPYC, Intel Xeon).", "HSE06 levels in VASP, 4 runs (98 to 100 atoms): 93 to 380 s each on 16 vCPUs (AMD EPYC).", "r²SCAN optical spectrum in VASP, 4 runs (98 to 100 atoms): 316 to 538 s each on 16 vCPUs (AMD EPYC, Intel Xeon)."]}